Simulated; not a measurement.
{"formula": "Sr2Pd7Al12", "space_group": "P-6", "property": "optical response and colour of a metal", "method": {"name": "r²SCAN", "program": "dft", "known_error": "In our tests on 21 metals, its reflectance near 633 nm missed the measured one by 4 percentage points in the median, but by 19 to 28 in copper, TiN and AuAl₂, and in an earlier test by 38 in VN."}, "notes": ["The spectrum is that of independent particles, without local fields or spin–orbit coupling. The free electrons' damping isn't calculated, but taken as 0.1 eV. The transitions between bands are smeared by 0.1 eV, and their lifetimes, which would smooth peaks and dips, are left out.", "A reflectance is a flat surface's at normal incidence, and the colour is that of its mirror reflection in daylight. They and ε are means over polarisations. The film is free-standing and has that mean ε, and the sunlight is AM1.5G. The sphere is far smaller than the wavelength, and a value for a range is a mean over photon energy. The dip is the lowest clear local minimum from 390 to 750 nm, and its place is only rough.", "The lowest plasmon is taken as the first energy at which ε₁ rises through zero with an ε₂ under 2, or under 5 if that zero is sharp. The strongest peak of energy loss can lie far higher. Over 8 eV ε₁ often grazes zero, so the plasmon can be many eV wide, and another zero could have counted. Its energy hasn't been tested against measurement."], "values": {"unscreened_plasma_energy_of_free_electrons_eV": 3.6, "least_unscreened_plasma_energy_over_polarisations_eV": 2.51, "polarisation_of_plasmon_and_onset": "along c", "lowest_plasmon_eV": 15.07, "interband_onset_eV": null, "reflectance_percent": {"450 nm": 47, "550 nm": 54, "633 nm": 58, "650 nm": 59}, "permittivity_at_633_nm": {"ε1": -3.4, "ε2": 18}, "dip_in_reflectance": {"wavelength_nm": 480, "reflectance_percent": 47}, "interband_ε2": {"0.5 eV": 78, "0.75 eV": 43, "1 eV": 34, "1.25 eV": 27, "1.5 eV": 25, "2 eV": 18, "3 eV": 14, "5 eV": 5.9}, "plasmonic_quality_−ε1/ε2_at_633_nm": 0.19, "colour_CIELAB": {"L*": 78, "a*": 3, "b*": 6, "C*": 7}, "sunlight_absorbed_by_an_opaque_piece_percent": 39, "daylight_through_a_10_nm_film_percent": 29, "width_of_hyperbolic_range_eV": 0.0, "absorption_of_a_small_sphere_in_water_um2_per_um3": {"400 to 700 nm": 18, "700 to 1350 nm": 4.6}, "mean_interband_ε2_from_800_to_2500_nm": 37}, "structure": {"cell": {"a": 9.977, "c": 4.214}, "sites": [["Sr", "1a", 0, 0, 0], ["Sr", "1d", "1/3", "2/3", 0.5], ["Pd", "1e", "2/3", "1/3", 0], ["Pd", "3j", 0.0129, 0.4569, 0], ["Pd", "3k", 0.2533, 0.249, 0.5], ["Al", "3j", 0.1543, 0.7685, 0], ["Al", "3j", 0.3788, 0.2098, 0], ["Al", "3k", 0.0124, 0.2803, 0.5], ["Al", "3k", 0.5497, 0.4143, 0.5]], "relaxed_in": "r²SCAN", "starting_structure": "a calculated one from the Alexandria database"}, "ground_state": {"method": "r²SCAN", "program": "dft", "energy_above_hull_meV_per_atom": 9, "magnetic_order": "none"}, "notes_on_the_results": {"notes": ["The free electrons' plasma energy is 3.60 eV (2.5 across c and 5.1 along c). The plasmon is given for light polarised along c, where the crystal conducts best. That polarisation's ε₁ first rises through zero at 2.51 eV, but with an ε₂ of 9.2 that is too damped to count as a plasmon. The lowest zero that is sharp, or has little loss, is the plasmon at 15.07 eV.", "For light polarised along c, the ε₂ of the transitions between bands is already over 1 at 0.3 eV, the lowest energy that is looked at, so no onset is given. A clear window, in which it stays under 1 just above the plasmon, is looked for only where the plasmon lies under 5 eV.", "The absorption of a small sphere of it in water has no strong, clear peak between 0.5 and 5 eV, but rises to 88 μm² per μm³ by 5 eV. The sphere's plasmon needs ε₁ near −3.5 and a small ε₂.", "From 0.66 eV to 1.46 eV, ε₁ is negative for one polarisation and positive for another, and that is the widest of several such stretches. But to count as hyperbolic it has to be larger in size than ε₂ in both, and no such range is 0.05 eV wide. Within that stretch it comes nearest at 0.91 eV, where ε is 6.0 + 40i across c and −51 + 35i along c."]}, "run_times": {"this_property": ["r²SCAN single point with independent-particle optics (21 atoms, 250 k-points, 245 bands, k·p interpolation between the k-points): 83 s on 16 vCPUs (AMD EPYC)."]}}